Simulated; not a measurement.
{"title": "SiCl₄(g) + H* → SiCl₃* + HCl(g), at a surface Ge atom on H-covered Ge(110)", "sort": "exchange with a surface group", "process": "epitaxy on Ge from the vapour, or its doping, pretreatment or contamination", "equation": "SiCl₄(g) + H* → SiCl₃* + HCl(g)", "surface": "H-covered Ge(110): unreconstructed. Each dangling bond bears H. The site is a surface Ge atom. In the equation, * marks a group on the surface.", "molecules": ["silicon tetrachloride"], "series": [{"series": "exchange with a surface group, as the reaction changes (crystal: Ge; face: (110); cover of the other sites: H; at a surface Ge atom)", "what_changes": "the reaction", "here": "SiCl₄(g) + H* → SiCl₃* + HCl(g)"}, {"series": "exchange with a surface group, as the crystal changes (reaction: SiCl₄(g) + H* → SiCl₃* + HCl(g); face: (110); cover of the other sites: H)", "what_changes": "the crystal", "here": "Ge, at a surface Ge atom"}, {"series": "exchange with a surface group, as the face changes (reaction: SiCl₄(g) + H* → SiCl₃* + HCl(g); crystal: Ge; cover of the other sites: H; at a surface Ge atom)", "what_changes": "the face", "here": "(110)"}], "method": {"slab": "The slab has 5 atomic layers, and was built at the bulk's r²SCAN+rVV10 lattice constants. Its lowest layer is held, as is the underside's ending of H. The top's reconstruction and cover were chosen, and weren't tested against others. For this record DFT relaxed all but the 24 held atoms of the slab's 84 (Ge₆₀H₂₄), in a periodic cell of 12.00 by 11.31 Å at 90° (1.36 nm²) that is 27.5 Å high.", "dft": "Plane-wave PAW DFT in our DFT code, with a cutoff of 510 eV (around which the plane waves fade out), a 2×2 mesh of k-points shifted from Γ by 0.5 and 0.5 of a step, Gaussian smearing of 0.02 eV and a dipole correction. Each gas is one molecule in a box, at the same cutoff. Structures were converged on r²SCAN+rVV10's own forces, to 0.03 eV/Å unless a doubt says otherwise, by our optimiser, in which a learned potential only chooses the next point. Each energy is then a single point with a search for lower electronic states, magnetic ones included. The values in HSE06-D3(BJ), rev-vdW-DF2, RPBE and ωB97M-V are such single points on r²SCAN+rVV10's structures, and not those methods' own minima or saddles. RPBE has no dispersion term, so can put a state that dispersion binds, as it does a large adsorbed molecule, far too high.", "search": "Paths were searched with the potential PET-MAD (PET-MAD-S 1.6, learned from r²SCAN without spin), with D3(BJ) added. From 1 choice of reacting atoms it relaxed 285 poses with the bonds half made, tried to climb from 3 of them to saddles, and drove the bonds from 30 other starts, and found 4 paths, repeats included. One of the lowest paths was then tried in DFT. A path, or another reaction altogether, may exist.", "zero_point_terms": "They are harmonic, from the vibrations of 12 atoms at and around the reacting bonds, with all the others held. Each is for r²SCAN+rVV10's own states, and needn't suit a method whose value is between others.", "warnings": "The optimiser's points go through the program's interface for dynamics, which can warn of a trajectory's energy whenever the search jumps to an unrelated structure. A real change of electronic state at a given structure shows against its single point, and is then listed as a doubt."}, "known_errors": ["This sort of step hasn't been checked against measurements. Where 17 of our saddles' energies from the gas were set against experiments, mostly for small molecules on silicon and metals, r²SCAN+rVV10 was off by 0.38 eV on average (70% of their mean size), and too low in 16. On the same structures the error was 0.30 eV (55%) in rev-vdW-DF2, 0.28 eV (51%) in RPBE.", "In 94 random steps of this kind, a second search with two to four times the tries found a path more than 0.1 eV lower, or one with no barrier, in 6, where barriers averaged 1.0 eV. Six slower ones hadn't ended, and neither search can find a mechanism that wasn't among its routes.", "On our structures, mostly of non-metals, VASP's single points repeated 133 of r²SCAN+rVV10's barriers to 0.008 eV on average (1% of their mean size), and 159 reaction energies to 0.012 eV (1%). A finer k-mesh moved such values by under 0.01 eV on average (under 1%), and by 0.17 eV at most.", "Energies are electronic ones, extrapolated to no smearing, with no zero-point, thermal or entropy terms and no spin–orbit coupling. They hold for this slab and coverage, and the slab's size wasn't varied for this case."], "reacting_bonds": {"where_the_product's_search_began": "the two bonds swap partners", "bonds_to_form": ["Si85–Ge8", "Cl86–H83"], "bonds_to_break": ["Si85–Cl86", "Ge8–H83"]}, "outcome": "No path for this step was found, so the barrier is unknown. One search ended thus: “It reacted in another way first.” The product is the lowest that a separate search with the potential found, relaxed by DFT.", "values": [{"quantity": "barrier", "definition": "No path was found.", "eV": null}, {"quantity": "adsorption energy", "definition": "The energy of the adsorbed complex less that of the reactants apart. It's negative where the gas binds, before it reacts. Only places near the reacting sites were searched.", "eV": {"r²SCAN+rVV10": -0.29, "HSE06-D3(BJ)": -0.42, "rev-vdW-DF2": -0.29, "RPBE": 0.15, "ωB97M-V": -0.35}, "agreement": "The slab's 4 methods with dispersion agree on the sign, and span 0.13 eV, or 45% of r²SCAN+rVV10's value. RPBE, without dispersion, has the opposite sign to r²SCAN+rVV10.", "zero_point_term_to_add_eV": {"r²SCAN+rVV10": 0.01}}, {"quantity": "reaction energy", "definition": "The energy of the products apart less that of the reactants apart. It's negative where the step releases energy.", "eV": {"r²SCAN+rVV10": 0.57, "HSE06-D3(BJ)": 0.28, "rev-vdW-DF2": 0.46, "RPBE": 0.94, "ωB97M-V": 0.52}, "agreement": "The slab's 4 methods with dispersion agree on the sign, and span 0.29 eV, or 51% of r²SCAN+rVV10's value. RPBE, without dispersion, has the same sign as r²SCAN+rVV10.", "zero_point_term_to_add_eV": {"r²SCAN+rVV10": -0.04}}], "states": {"about": "All of these are r²SCAN+rVV10's, unless a key names another method. An atom's number is its place in the cell, and a bonded neighbour is any atom within about 1.3 times the sum of the covalent radii, which at a saddle can be a mere contact. Energies count from the surface before the step, with any arriving gas far away. Stiff vibrations are the harmonic ones above 1300 cm⁻¹, of the atoms around the reacting bonds alone. Bader's charges are left out where their basins were doubtful, and on a slab with covalent bonds between like atoms, where their signs can mislead. Löwdin's are on another scale, and are too positive by the electrons that their orbitals miss, as their mean shows. A slab's gap and edges are those of the whole thin slab at its k-points, surface states and underside included, so they aren't the material's own. Those points omit Γ, so they can overstate even the slab's gap, and serve only to compare states. Where a molecule has no bound empty level, its LUMO is a state of its box. The dipole is the whole cell's, and is positive where its positive end is on top.", "in_order": [{"state": "the surface before the step", "is": "a minimum", "lengths_Å": {"Ge8–H83": 1.54}, "stiff_vibrations_per_cm": [2039, 2039, 2045], "bonded_neighbours_Å": {"Ge8": "H83 1.54, Ge5 2.43, Ge4 2.43, Ge20 2.44", "H83": "Ge8 1.54"}, "loewdin_charges_e": {"Ge8": 0.09, "H83": -0.02, "mean of all atoms": 0.03}, "gap_eV": {"r²SCAN+rVV10": 2.12, "HSE06-D3(BJ)": 2.48}, "band_edges_from_the_vacuum_eV": {"r²SCAN+rVV10": {"highest_filled": -4.96, "lowest_empty": -2.84}, "HSE06-D3(BJ)": {"highest_filled": -5.13, "lowest_empty": -2.65}}, "dipole_e_Å": 0.01}, {"state": "the arriving gas", "is": "a molecule of SiCl₄", "lengths_Å": {"Si85–Cl86": 2.02}, "bonded_neighbours_Å": {"Si85": "Cl86 2.02, Cl87 2.02, Cl88 2.02, Cl89 2.02", "Cl86": "Si85 2.02"}, "loewdin_charges_e": {"Si85": 1.19, "Cl86": -0.2, "mean of all atoms": 0.08}, "homo_lumo_gap_eV": {"r²SCAN+rVV10": 7.08, "HSE06-D3(BJ)": 7.89}}, {"state": "the adsorbed complex", "is": "a minimum off the path, the lowest that was found with the gas whole, which may lie at another site", "energy_eV": -0.29, "lengths_Å": {"Si85–Cl86": 2.02, "Cl89–H83": 3.04, "Cl86–H83": 3.06}, "stiff_vibrations_per_cm": [2046, 2049, 2068], "bonded_neighbours_Å": {"H83": "Ge8 1.54", "Si85": "Cl87 2.02, Cl88 2.02, Cl89 2.02, Cl86 2.02", "Cl86": "Si85 2.02", "Cl89": "Si85 2.02"}, "loewdin_charges_e": {"H83": -0.04, "Si85": 1.17, "Cl86": -0.2, "Cl89": -0.2, "mean of all atoms": 0.03}, "gap_eV": {"r²SCAN+rVV10": 2.12, "HSE06-D3(BJ)": 2.48}, "dipole_e_Å": 0.03}, {"state": "the surface after the step", "is": "a minimum", "lengths_Å": {"Si85–Ge8": 2.39}, "stiff_vibrations_per_cm": [2060, 2062], "bonded_neighbours_Å": {"Ge8": "Si85 2.39, Ge5 2.45, Ge4 2.45, Ge20 2.48", "Si85": "Cl88 2.05, Cl87 2.05, Cl89 2.06, Ge8 2.39"}, "loewdin_charges_e": {"Ge8": -0.06, "Si85": 0.92, "mean of all atoms": 0.03}, "gap_eV": {"r²SCAN+rVV10": 2.1, "HSE06-D3(BJ)": 2.46}, "band_edges_from_the_vacuum_eV": {"r²SCAN+rVV10": {"highest_filled": -5.28, "lowest_empty": -3.18}, "HSE06-D3(BJ)": {"highest_filled": -5.47, "lowest_empty": -3.01}}, "dipole_e_Å": -0.23}, {"state": "the leaving gas", "is": "a molecule of HCl", "lengths_Å": {"Cl86–H83": 1.28}, "stiff_vibrations_per_cm": [2971], "bonded_neighbours_Å": {"H83": "Cl86 1.28", "Cl86": "H83 1.28"}, "loewdin_charges_e": {"H83": 0.28, "Cl86": -0.19, "mean of all atoms": 0.05}, "homo_lumo_gap_eV": {"r²SCAN+rVV10": 7.77, "HSE06-D3(BJ)": 8.29}}]}, "structures": {"about": "Positions in Å of the reacting groups and the atoms that hold them, with the vacuum along +z. The slab is periodic in its plane, so two bonded atoms may be printed a cell apart. The minima and saddles are r²SCAN+rVV10's.", "the surface before the step": "Ge4 2.00 4.26 15.19; Ge5 6.00 4.26 15.19; Ge8 4.00 5.64 15.19; Ge20 4.00 7.07 13.22; H83 4.00 6.54 16.45", "the surface after the step": "Ge4 1.97 4.21 15.17; Ge5 6.03 4.21 15.17; Ge8 4.00 5.57 15.27; Ge20 4.00 7.09 13.31; Si85 4.00 6.10 17.61; Cl87 5.66 7.07 18.31; Cl88 2.36 7.09 18.31; Cl89 3.99 4.27 18.54"}, "run_times": ["relaxations with the learned potential PET-MAD and D3(BJ) (84 atoms): 24 s on 8 vCPUs (AMD EPYC).", "search for the step's paths with the learned potential PET-MAD and D3(BJ), 2 runs (89 atoms): 2,656 to 4,142 s each on 16 vCPUs (AMD EPYC, Intel Xeon).", "r²SCAN+rVV10 relaxation in our DFT code, with the learned potential PET-MAD choosing the steps, 6 runs (84 to 89 atoms): 53 to 242 s each on 16 vCPUs (AMD EPYC, Intel Xeon).", "r²SCAN+rVV10 single point in our DFT code, with a search for lower electronic states, 6 runs (84 to 89 atoms): 122 to 258 s each on 16 vCPUs (AMD EPYC, Intel Xeon).", "r²SCAN+rVV10 relaxation of a molecule in our DFT code, with the learned potential PET-MAD choosing the steps, 2 runs (2 to 5 atoms): 13 to 44 s each on 8 vCPUs (AMD EPYC, Intel Xeon).", "r²SCAN+rVV10 single point of a molecule in our DFT code, with a search for lower electronic states, 2 runs (2 to 5 atoms): 20 to 47 s each on 8 vCPUs (AMD EPYC, Intel Xeon).", "r²SCAN+rVV10 search for saddles and their ends in our DFT code, with the learned potential PET-MAD choosing the steps, 2 runs (89 atoms): 637 to 2,172 s each on 16 vCPUs (AMD EPYC, Intel Xeon).", "search for the lowest product with the learned potential PET-MAD and D3(BJ) (89 atoms): 160 s on 16 vCPUs (AMD EPYC).", "rev-vdW-DF2 single point of a molecule in our DFT code, with a search for lower electronic states, 2 runs (2 to 5 atoms): 12 to 22 s each on 8 vCPUs (AMD EPYC, Intel Xeon).", "RPBE single point of a molecule in our DFT code, with a search for lower electronic states, 2 runs (2 to 5 atoms): 7 to 16 s each on 8 vCPUs (Intel Xeon).", "HSE06-D3(BJ) single point of a molecule in our DFT code, with a search for lower electronic states, 2 runs (2 to 5 atoms): 14 to 20 s each on 8 vCPUs (AMD EPYC, Intel Xeon).", "ωB97M-V single point of a molecule in our DFT code, with a search for lower electronic states, 2 runs (2 to 5 atoms): 36 to 73 s each on 8 vCPUs (AMD EPYC, Intel Xeon).", "rev-vdW-DF2 single point in our DFT code, with a search for lower electronic states, 4 runs (84 to 89 atoms): 66 to 208 s each on 16 vCPUs (AMD EPYC, Intel Xeon).", "RPBE single point in our DFT code, with a search for lower electronic states, 4 runs (84 to 89 atoms): 79 to 191 s each on 16 vCPUs (AMD EPYC, Intel Xeon).", "HSE06-D3(BJ) single point in our DFT code, with a search for lower electronic states (84 atoms): 19 s on one H200.", "ωB97M-V single point in our DFT code, with a search for lower electronic states (84 atoms): 58 s on one H200.", "HSE06-D3(BJ) single point in our DFT code, with a search for lower electronic states, 3 runs (87 to 89 atoms): 25 to 33 s each on one H100.", "ωB97M-V single point in our DFT code, with a search for lower electronic states, 3 runs (87 to 89 atoms): 62 to 67 s each on one H100.", "r²SCAN+rVV10 force constants by finite differences in our DFT code, 4 runs (84 to 89 atoms): 658 to 1,483 s each on 16 vCPUs (AMD EPYC).", "r²SCAN+rVV10 force constants by finite differences in our DFT code, 2 runs (2 to 5 atoms): 50 to 76 s each on 8 vCPUs (AMD EPYC, Intel Xeon)."]}